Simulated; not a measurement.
{"what": "Decomposition of Al(CH3)3 in the gas", "formula": "AlC3H9", "about": "The first step by which one uncharged molecule falls into two, in the gas, which competes with atomic layer deposition. Routes of several steps, chains of radicals, reactions between molecules and those on surfaces weren't searched, and any of them can be far faster. The molecule is a precursor, a co-reactant or a possible by-product of a cycle that deposits a conductor, and may never have been made. Formulas show which atoms are joined, and no multiple bonds.", "method": {"program": "Our DFT code, in Gaussian basis sets, with all electrons and scalar relativity (X2C), but for the values that are marked as in plane waves.", "search": "The learned potential OrbMol-v2 searched each species' shapes, conformers and spins. It also ranked the breaking of every bond outside a ring, and the usual eliminations, in which an atom or group moves through a ring of up to six to another that then leaves. It sought the saddles of up to six with low products. DFT followed the loss of each ligand from a metal, and what the potential found likeliest of the rest. Retro-ene steps, those that break two bonds of a ring, and most within one alkyl group weren't searched.", "structures": "The lowest few forms of each low spin, and the saddles, were relaxed in PBE0-D3(BJ), which also gave the harmonic vibrations. That used x2c-TZVPPall on C and H, and the energies' basis on other atoms.", "energies": "Single points on those structures, each with a search for lower electronic states, in x2c-TZVPPall (quadruple zeta from K on) with added diffuse functions, and with no counterpoise correction. Open shells are unrestricted, and so is a singlet where that lowers it. Each species has the spin that is lowest in ωB97M-V, which is the main method, and a saddle has the molecule's. ωB97M(2) is a double hybrid, which can fail badly for a partly filled d shell.", "CCSD(T)": "On restricted Hartree–Fock orbitals, in x2c-TZVPPall, plus MP2's change on going to x2c-QZVPPall with added diffuse functions. Hf to Hg instead have cc-pwCVTZ-PP and cc-pwCVQZ-PP, with core potentials. The valence is correlated, with any shells just under it. It isn't extrapolated to a complete basis.", "ωB97M-V in PySCF": "A repeat in a second code, PySCF, on the same structures, in def2-TZVPPD, which has core potentials beyond Kr and otherwise no relativity.", "plane_waves": "Four functionals that are used on metals' surfaces are shown for comparison, and enter no rate. They are PAW single points on the same structures and spins, with 10 Å or more between periodic images, and cutoffs centred on 510 or 570 eV. RPBE has no dispersion, and optB88-vdW is close kin to rev-vdW-DF2, so their agreement shows little.", "thermal_terms": "An ideal gas of rigid rotors with unscaled harmonic vibrations, in one conformer. The entropy of modes under about 100 cm⁻¹ is damped by Grimme's formula. All the methods share these terms, and the spin–orbit shift.", "charges_and_bond_orders": "Intrinsic charges come from our DFT code's own form of intrinsic atomic orbitals, and bond orders are Wiberg–Mayer indices in similar orbitals.", "rates": "A channel with a saddle has transition-state theory's rate, with no tunnelling. One without is a rough ceiling, as no path was calculated: the equilibrium constant, times the rate at which its products would rejoin at every collision of hard spheres 5 Å across. That ceiling and kT/h cap every channel. A barrier to rejoining, a change of spin or the need to line up can make the real rate lower by powers of ten. Each is then slowed to 100 Pa of N2 by Lindemann and Hinshelwood's formula, with strong collisions and harmonic states. They're forward rates alone, and an error of 10 kJ/mol changes one 8-fold at 300 °C. The shared entropies' error can be tenfold too, and isn't in the spread."}, "check_against_measurements": "On 36 measured main-group bond enthalpies (nearly all to H, halogens or alkyls, and none of them to Ga or In), ωB97M-V is off by a mean of 10 kJ/mol (3.1%), and passes the marks that were set beforehand. A check on 9 measured activation energies (of β-hydride elimination from alkyls of B, Al and Ga, and of the decay of SiH4, Si2H6 and GeH4) missed its marks, as only 5 gave a saddle in PBE0. With ωB97M-V added for such saddles, 9 of the same cases give one, and ωB97M-V is off by a mean of 10 kJ/mol (6.3%), and most on Si2H6, whose saddle lies under its products. Its changes between like molecules are 83% off, and too few are clear for a verdict. On 19 measured enthalpies of splitting dimers (halides of Li, Na, K, Al, Ga, In, Sn and Fe, and Al2Me6), ωB97M-V is off by a mean of 5 kJ/mol (3.1%), and passes the marks that were set beforehand. Its cases on iron's chlorides hadn't all given a value. Those had too few cases like this molecule's fastest channel to check it. Against 5 measured rates of silanes' and aluminium alkyls' eliminations at high pressure, the rates were off by a mean factor of 18.1 in ωB97M-V, 19.8 in PBE0-D3(BJ) and 86.0 in r²SCAN-D4. As free-energy barriers, in ωB97M-V, 8 differences between them of over 0.2 eV (0.68 on average) were 29% off, and 100% had the right sign. So ωB97M-V missed our pass mark (tenfold, with differences under 50% off and 85% right in sign). No transition metal's rate was checked, nor the slowing at low pressure.", "searched": {"starts_of_the_molecule": 20, "channels_ranked_by_the_learned_potential": 4, "saddles_sought": 2, "saddles_that_it_found": 2}, "channels": [{"reaction": "Al(CH3)3 → Al(CH3)2 + CH3", "how": "a ligand leaves the metal", "products_less_the_molecule": {"enthalpy_at_298_K_kJ_per_mol": {"ωB97M-V": 356.6, "PBE0-D3(BJ)": 332.1, "r²SCAN-D4": 319.9, "ωB97M(2)": 351.8, "CCSD(T)": 344.6, "ωB97M-V in PySCF": 356.4}, "agreement": "They agree on its sign, and span 37 kJ/mol, or 10% of ωB97M-V's.", "the_same_in_plane_waves": {"rev-vdW-DF2": 328.7, "r²SCAN+rVV10": 320.5, "optB88-vdW": 326.1, "RPBE": 306.6}, "PBE0-D3(BJ)_entropy_at_298_K_and_1_bar_J_per_mol_K": 144}, "ceiling_on_the_forward_rate_at_300_°C": {"log10_per_s_in_100_Pa_of_N2": {"ωB97M-V": -14.8, "PBE0-D3(BJ)": -12.5, "r²SCAN-D4": -11.4, "ωB97M(2)": -14.3, "CCSD(T)": -13.7}, "in_ωB97M-V": {"at_high_pressure": {"log10_per_s": -14.8, "Arrhenius_energy_kJ_per_mol": 357, "log10_of_the_prefactor_per_s": 17.7}, "log10_of_the_share_of_10_Pa_of_this_reactant_that_this_step_alone_would_split_at_equilibrium": -10.4}}}, {"reaction": "Al(CH3)3 → Al(CH2)(CH3) + CH4", "how": "H moves from C to C through a ring of 4 atoms, and the bond between that C and Al breaks", "products_less_the_molecule": {"enthalpy_at_298_K_kJ_per_mol": {"ωB97M-V": 261.3, "PBE0-D3(BJ)": 262.9, "r²SCAN-D4": 259.0, "ωB97M(2)": 259.2, "CCSD(T)": 253.8, "ωB97M-V in PySCF": 261.8}, "agreement": "They agree on its sign, and span 9 kJ/mol, or 3% of ωB97M-V's.", "the_same_in_plane_waves": {"rev-vdW-DF2": 240.1, "r²SCAN+rVV10": 260.8, "optB88-vdW": 242.2, "RPBE": 227.9}, "PBE0-D3(BJ)_entropy_at_298_K_and_1_bar_J_per_mol_K": 124}, "saddle": {"notes": "It's the lowest of 16 tries with the learned potential, refined in PBE0-D3(BJ). Only the potential's own saddle, which lies close by, was followed downhill to both sides.", "over_the_molecule": {"enthalpy_at_298_K_kJ_per_mol": {"ωB97M-V": 322.4, "PBE0-D3(BJ)": 306.8, "r²SCAN-D4": 299.4, "ωB97M(2)": 325.3, "CCSD(T)": 320.1, "ωB97M-V in PySCF": 322.6}, "agreement": "They agree on its sign, and span 26 kJ/mol, or 8% of ωB97M-V's.", "the_same_in_plane_waves": {"rev-vdW-DF2": 285.5, "r²SCAN+rVV10": 298.8, "optB88-vdW": 291.7, "RPBE": 290.8}, "PBE0-D3(BJ)_entropy_at_298_K_and_1_bar_J_per_mol_K": -11}, "in_PBE0-D3(BJ)": {"imaginary_wavenumber_cm⁻¹": 1344, "breaking": [{"bond": "C–H", "length_Å": 1.65, "PBE0_order": 0.28}, {"bond": "Al–C", "length_Å": 2.191, "PBE0_order": 0.35}], "forming": [{"bond": "C–H", "length_Å": 1.356, "PBE0_order": 0.46}], "atoms_Å": "Al 0.000 0.000 0.000; C 1.114 1.267 0.719; H 2.019 1.685 0.281; H 0.691 1.944 1.465; H 0.512 0.049 1.654; C -0.284 -1.431 -1.290; H -1.330 -1.745 -1.321; H 0.316 -2.308 -1.035; H -0.003 -1.111 -2.296; C -0.570 -0.693 1.999; H -0.238 -0.575 3.034; H -1.609 -0.354 1.977; H -0.527 -1.762 1.777"}}, "forward_rate_at_300_°C": {"log10_per_s_in_100_Pa_of_N2": {"ωB97M-V": -16.7, "PBE0-D3(BJ)": -15.3, "r²SCAN-D4": -14.6, "ωB97M(2)": -17.0, "CCSD(T)": -16.5}, "in_ωB97M-V": {"at_high_pressure": {"log10_per_s": -16.7, "Arrhenius_energy_kJ_per_mol": 329, "log10_of_the_prefactor_per_s": 13.3}, "log10_of_the_share_of_10_Pa_of_this_reactant_that_this_step_alone_would_split_at_equilibrium": -6.6}}}], "oligomers": {"Al2(CH3)6 → 2 Al(CH3)3": {"enthalpy_at_298_K_kJ_per_mol": {"ωB97M-V": 87.5, "PBE0-D3(BJ)": 97.1, "r²SCAN-D4": 98.4, "ωB97M(2)": 82.2, "CCSD(T)": 85.3, "ωB97M-V in PySCF": 88.0}, "agreement": "They agree on its sign, and span 16 kJ/mol, or 19% of ωB97M-V's.", "the_same_in_plane_waves": {"rev-vdW-DF2": 77.3, "r²SCAN+rVV10": 100.4, "optB88-vdW": 79.2, "RPBE": 35.1}, "PBE0-D3(BJ)_entropy_at_298_K_and_1_bar_J_per_mol_K": 214}, "log10_of_the_share_of_formula_units_that_are_single_in_10_Pa": {"100 °C": {"ωB97M-V": 0.0, "PBE0-D3(BJ)": 0.0, "r²SCAN-D4": 0.0, "ωB97M(2)": 0.0, "CCSD(T)": 0.0}, "200 °C": {"ωB97M-V": 0.0, "PBE0-D3(BJ)": 0.0, "r²SCAN-D4": 0.0, "ωB97M(2)": 0.0, "CCSD(T)": 0.0}, "300 °C": {"ωB97M-V": 0.0, "PBE0-D3(BJ)": 0.0, "r²SCAN-D4": 0.0, "ωB97M(2)": 0.0, "CCSD(T)": 0.0}, "400 °C": {"ωB97M-V": 0.0, "PBE0-D3(BJ)": 0.0, "r²SCAN-D4": 0.0, "ωB97M(2)": 0.0, "CCSD(T)": 0.0}}}, "these_channels_together": {"conditions": "10 Pa of the vapour in 100 Pa of N2. In ωB97M-V at 300 °C the fastest is Al(CH3)3 → Al(CH3)2 + CH3, which has only a ceiling. Each channel is weighted by the share of the formula units that are in its reactant.", "fastest_of_them_at_300_°C": "the same in every method", "log10_of_the_ceiling_on_the_forward_rate_per_s": {"100 °C": {"ωB97M-V": -32.1, "PBE0-D3(BJ)": -28.8, "r²SCAN-D4": -27.1, "ωB97M(2)": -31.6, "CCSD(T)": -30.5}, "200 °C": {"ωB97M-V": -21.6, "PBE0-D3(BJ)": -19.0, "r²SCAN-D4": -17.6, "ωB97M(2)": -21.1, "CCSD(T)": -20.3}, "300 °C": {"ωB97M-V": -14.8, "PBE0-D3(BJ)": -12.5, "r²SCAN-D4": -11.4, "ωB97M(2)": -14.3, "CCSD(T)": -13.7}, "400 °C": {"ωB97M-V": -10.0, "PBE0-D3(BJ)": -8.1, "r²SCAN-D4": -7.1, "ωB97M(2)": -9.6, "CCSD(T)": -9.0}}, "spread_across_methods_in_powers_of_ten": {"100 °C": 5.0, "200 °C": 4.0, "300 °C": 3.3, "400 °C": 2.8}, "°C_at_which_the_ceiling_on_the_forward_rate_reaches_0.01_per_s": {"ωB97M-V": 675, "PBE0-D3(BJ)": 610, "r²SCAN-D4": 575, "ωB97M(2)": 660, "CCSD(T)": 640}, "°C_at_which_Al(CH3)3 → Al(CH3)2 + CH3_alone_would_split_1%_of_10_Pa_of_its_reactant_at_equilibrium": {"ωB97M-V": "over 800", "PBE0-D3(BJ)": "over 800", "r²SCAN-D4": 785, "ωB97M(2)": "over 800", "CCSD(T)": "over 800"}}, "species": [{"species": "Al(CH3)3", "spin_in_ωB97M-V": "singlet", "in_PBE0-D3(BJ)": {"ligands": [{"ligand": "CH3", "count": 3, "distances_Å": {"Al–C": [1.957]}, "summed_bond_order": 0.82, "intrinsic_charge_e": -0.4}], "centre's_charge_e": {"intrinsic": 1.19, "Bader": 2.3}, "dipole_moment_D": 0.0, "highest_filled_level_eV": -7.54, "orbital_gap_eV": 7.11, "zero_point_energy_kJ_per_mol": 277.1, "entropy_at_298_K_J_per_mol_K": 362, "atoms_Å": "Al 0.000 0.000 0.000; C 1.242 1.506 0.149; H 1.507 1.939 -0.818; H 0.848 2.304 0.784; H 2.178 1.176 0.615; C -0.112 -1.015 -1.670; H -1.014 -1.627 -1.740; H 0.743 -1.697 -1.751; H -0.070 -0.367 -2.551; C -1.093 -0.490 1.548; H -0.518 -0.456 2.479; H -1.914 0.225 1.673; H -1.542 -1.482 1.463"}}, {"species": "Al2(CH3)6", "spin_in_ωB97M-V": "singlet", "in_PBE0-D3(BJ)": {"ligands": [{"ligand": "CH3", "count": 4, "distances_Å": {"Al–C": [1.956]}, "summed_bond_order": 0.83, "intrinsic_charge_e": -0.38}, {"ligand": "CH3, bridging", "count": 2, "distances_Å": {"Al–C": [2.133, 2.133]}, "summed_bond_order": 0.86, "intrinsic_charge_e": -0.31}], "distances_from_the_first_centre_to_the_others_Å": [2.582], "first_centre's_charge_e": {"intrinsic": 1.09, "Bader": 2.34}, "atoms_Å": "Al 0.000 0.000 0.000; C -1.663 -0.972 -0.338; H -2.306 -1.013 0.546; H -1.469 -2.003 -0.647; H -2.243 -0.505 -1.140; C 0.859 -0.969 1.696; H 1.704 -0.892 2.393; H 1.293 -1.599 0.907; H 0.082 -1.553 2.189; C 1.378 0.260 -1.367; H 0.984 0.799 -2.235; H 2.238 0.827 -1.000; H 1.757 -0.696 -1.740; Al 0.636 1.077 2.259; C -0.481 1.030 3.864; H -1.419 0.492 3.701; H 0.034 0.541 4.696; H -0.739 2.038 4.202; C -0.624 1.899 0.747; H -1.660 1.818 1.080; H -0.643 2.126 -0.328; H -0.220 2.835 1.153; C 2.383 1.960 2.195; H 2.858 1.882 1.213; H 3.077 1.530 2.924; H 2.303 3.026 2.430"}}, {"species": "Al(CH3)2", "spin_in_ωB97M-V": "doublet", "in_PBE0-D3(BJ)": {"ligands": [{"ligand": "CH3", "count": 2, "distances_Å": {"Al–C": [1.969]}, "summed_bond_order": 0.87, "intrinsic_charge_e": -0.38}], "centre's_charge_e": {"intrinsic": 0.76, "Bader": 1.49}, "atoms_Å": "Al 0.000 0.000 0.000; C 1.022 0.867 -1.443; H 1.653 1.657 -1.020; H 1.660 0.190 -2.011; H 0.329 1.350 -2.141; C -1.183 1.140 1.086; H -1.712 0.611 1.879; H -0.596 1.945 1.544; H -1.927 1.615 0.437"}}, {"species": "CH3", "spin_in_ωB97M-V": "doublet", "in_PBE0-D3(BJ)": {"bond_lengths_Å": {"C–H": [1.08]}, "atoms_Å": "C 0.000 0.000 0.000; H 0.208 0.568 0.894; H -0.318 -1.029 0.076; H 0.110 0.460 -0.970"}}, {"species": "Al(CH2)(CH3)", "spin_in_ωB97M-V": "singlet", "in_PBE0-D3(BJ)": {"ligands": [{"ligand": "CH2", "count": 1, "distances_Å": {"Al–C": [1.784]}, "summed_bond_order": 1.8, "intrinsic_charge_e": -0.61}, {"ligand": "CH3", "count": 1, "distances_Å": {"Al–C": [1.941]}, "summed_bond_order": 0.91, "intrinsic_charge_e": -0.31}], "centre's_charge_e": {"intrinsic": 0.92, "Bader": 2.04}, "atoms_Å": "Al 0.000 0.000 0.000; C -1.690 0.099 0.563; H -2.457 -0.581 0.205; H -2.077 0.982 1.064; C 1.894 -0.276 -0.325; H 2.214 0.136 -1.283; H 2.127 -1.343 -0.313; H 2.482 0.197 0.466"}}, {"species": "CH4", "spin_in_ωB97M-V": "singlet", "in_PBE0-D3(BJ)": {"bond_lengths_Å": {"C–H": [1.09]}, "atoms_Å": "C 0.000 0.000 0.000; H 0.445 -0.873 -0.475; H -1.022 0.125 -0.354; H -0.004 -0.137 1.080; H 0.582 0.885 -0.251"}}], "relaxed_again_in_plane_waves": {"method": "From the same search, relaxed in rev-vdW-DF2 with the spin held, and with vibrations by finite differences. Its entropy is harmonic, at 1 bar, with softer modes raised to 50 cm⁻¹.", "species": [{"species": "Al(CH3)3", "in_rev-vdW-DF2": {"spin": "singlet", "entropy_at_298_K_J_per_mol_K": 365, "wavenumbers_cm⁻¹_(imaginary_as_negative)": "-35 -17 22 164 167 171 503 526 541 570 625 636 694 738 739 1185 1186 1188 1397 1400 1401 1405 1407 1412 2922 2923 2924 2984 2985 2986 3012 3012 3013"}}, {"species": "Al2(CH3)6", "in_rev-vdW-DF2": {"spin": "singlet", "entropy_at_298_K_J_per_mol_K": 528, "wavenumbers_cm⁻¹_(imaginary_as_negative)": "60 81 95 100 105 110 138 139 155 159 164 171 174 178 199 306 311 351 446 479 554 556 576 580 585 590 603 612 637 678 679 696 699 704 724 764 1192 1193 1193 1199 1236 1239 1398 1399 1400 1400 1401 1405 1407 1409 1412 1414 1420 1421 2906 2907 2924 2925 2926 2927 2947 2949 2989 2989 2995 2995 2998 2999 3000 3002 3014 3015"}}]}, "run_times": ["search over shapes, conformers and spins, with the learned potential OrbMol-v2, 5 runs (4 to 13 atoms): 14 to 37 s each on 4 vCPUs (AMD EPYC, Intel Xeon).", "rev-vdW-DF2 relaxations and vibrations in plane waves, in our DFT code, 2 runs (13 to 26 atoms): 843 to 3,247 s each on 8 vCPUs (AMD EPYC).", "single points in four functionals in plane waves, in our DFT code, 7 runs (4 to 13 atoms): 61 to 142 s each on 8 vCPUs (AMD EPYC).", "search over shapes, conformers and spins, with the learned potential OrbMol-v2 (26 atoms): 100 s on 16 vCPUs (AMD EPYC).", "single points in four functionals in plane waves, in our DFT code, in which at least one calculation stopped for want of memory, 2 runs (26 atoms): 72 to 74 s each on 8 vCPUs (AMD EPYC).", "single points in four functionals in plane waves, in our DFT code, 2 runs (26 atoms): 69 to 87 s each on 16 vCPUs (AMD EPYC).", "PBE0-D3(BJ) relaxations and vibrations, in our DFT code, 5 runs (4 to 13 atoms): 8 to 74 s each on 4 vCPUs (AMD EPYC).", "single points in four functionals, with PBE0's charges and bond orders, in our DFT code, 6 runs (4 to 13 atoms): 8 to 38 s each on 4 vCPUs (AMD EPYC).", "survey of the ways to fall apart, with the learned potential OrbMol-v2 (13 atoms): 61 s on 4 vCPUs (AMD EPYC).", "CCSD(T) in a triple-zeta basis, and MP2 in a quadruple-zeta one, in our DFT code, 2 runs (13 atoms): 14 to 16 s each on 16 vCPUs (AMD EPYC).", "PBE0-D3(BJ) relaxations and vibrations, in our DFT code (26 atoms): 192 s on 8 vCPUs (AMD EPYC).", "single points in four functionals, with PBE0's charges and bond orders, in our DFT code (26 atoms): 87 s on 8 vCPUs (AMD EPYC).", "CCSD(T) in a triple-zeta basis, and MP2 in a quadruple-zeta one, in our DFT code (26 atoms): 273 s on 32 vCPUs (AMD EPYC).", "CCSD(T) in a triple-zeta basis, and MP2 in a quadruple-zeta one, in our DFT code, 2 runs (8 to 9 atoms): 9 to 23 s each on 8 vCPUs (AMD EPYC).", "CCSD(T) in a triple-zeta basis, and MP2 in a quadruple-zeta one, in our DFT code, 2 runs (4 to 5 atoms): 4 to 5 s each on 4 vCPUs (AMD EPYC).", "search for a saddle point, with the learned potential OrbMol-v2, 2 runs (13 atoms): 135 to 300 s each on 4 vCPUs (AMD EPYC).", "PBE0-D3(BJ) saddle search and vibrations, in our DFT code (13 atoms): 25 s on 4 vCPUs (AMD EPYC)."]}